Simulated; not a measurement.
{"material": "amorphous Si₄₅Li₂₉La₁₇B₉ oxide", "family": "silicate glasses and oxynitrides", "design": {"base": "Si", "second": "B", "second_percent": 9, "third": "La", "third_percent": 17, "fourth": "Li", "fourth_percent": 29, "nitrogen": 0}, "nominal_atomic_percent": {"B": 3.7, "La": 6.98, "Li": 11.91, "O": 58.93, "Si": 18.48}, "method": "One cell of this glass, which learned potentials quenched from the melt and DFT then relaxed. One cell's values scatter about the glass's. Springs kept the hot anions from pairing. So fast a quench leaves more disorder than a real glass has, and the composition may really crystallise or unmix. VASP then calculated the cells in r²SCAN+rVV10 at one k-point, without spin. A cell counts as relaxed if no force is over 0.15 eV/Å. A learned potential proposes how the ions follow a strain or a field, and directions in which it slides are pinned. That can leave one cell's modulus a fifth too high. The moduli are Voigt's averages, an upper bound. Neighbours are counted within 1.32 times the cation's usual distance to its three nearest anions, and their means are over the cations. The mean bond length averages each kind of bond's median. The formation energy is from the elements' crystals and molecules, whose runs had their own cutoff and k-meshes, with no correction. The electrons' responses are plain r²SCAN's. The spectrum is of independent electrons on a finer mesh, with the empty bands raised by HSE06's shift. Tauc's line is fitted where α is 30,000 to 200,000 per cm, and no gap is given where it ends well below the cells' lowest transitions. The index is at 633 nm, from ε∞ in a finite field, with that spectrum's dispersion.", "check_against_measurements": {"summary": "Against measurements on dense films and bulk glasses of oxides and oxynitrides, this method's mean error, and its root-mean-square error in a change, were: density 1% low and 5% (45 cases); Young's modulus 18% low and 21% (29 cases); index 1% high and 3% (34 cases); dielectric constant κ 3% low and 37% (76 cases); Tauc gap 13% low and 23% (31 cases, and 1 with no value). Over amorphous materials of all sorts, they were 1% high and 2% for 50 bond lengths, and 1% high and 13% for 53 coordination numbers. No formation energy or thermal conductivity was compared.", "properties": {"density": {"bar": "met", "least_change_taken_as_resolved": "12%"}, "Young's modulus": {"bar": "missed, with an error in a change of 21% (23% among films), against a bar of 11% and 64% for predicting no change", "least_change_taken_as_resolved": "26%"}, "refractive index": {"bar": "missed, with an error in a change of 4.1% among films, against a bar of 3.5% and 19% for predicting no change", "least_change_taken_as_resolved": "7%"}, "dielectric constant κ": {"bar": "missed, with an error in a change of 37% (45% among films), against a bar of 15% and 90% for predicting no change", "least_change_taken_as_resolved": "57%"}, "Tauc gap": {"bar": "missed, with an error in a change of 23%, against a bar of 9% and 39% for predicting no change", "least_change_taken_as_resolved": "26%"}, "mean bond length": {"bar": "missed, with an error in a change of 2.7% among films, against a bar of 2% and 22% for predicting no change", "least_change_taken_as_resolved": "4%"}, "mean coordination number": {"bar": "missed, with an error in a change of 13% (15% among films), against a bar of 10% and 69% for predicting no change", "least_change_taken_as_resolved": "17%"}}}, "atoms_in_the_cell": {"B": 4, "La": 7, "Li": 11, "O": 58, "Si": 18}, "density_g_per_cm3": 3.295, "youngs_modulus_gpa": 67.794, "mean_coordination": 4.475, "mean_bond_length_angstrom": 1.943, "formation_energy_ev_per_atom": -3.011, "static_dielectric_constant": 8.184, "refractive_index": 1.641, "tauc_gap_ev": 6.548, "bulk_modulus_gpa": 49.591, "shear_modulus_gpa": 26.645, "electronic_dielectric_constant": 2.655, "hse06_gap_between_levels_at_gamma_ev": 5.559, "failures": [], "structure_from_the_learned_potential": {"cubic_cell_side_angstrom": 10.879, "positions_angstrom": {"B": [[6.514, 6.932, 3.801], [0.79, 10.424, 2.609], [0.765, 10.855, 6.55], [3.582, 5.251, 7.966]], "La": [[5.762, 4.67, 0.907], [4.401, 7.761, 6.168], [7.964, 8.762, 1.792], [4.889, 4.061, 5.301], [8.982, 5.339, 6.149], [0.471, 2.413, 3.66], [6.427, 0.337, 7.349]], "Li": [[3.745, 2.419, 8.663], [10.803, 4.363, 9.052], [8.313, 1.995, 1.988], [9.4, 0.202, 4.848], [1.908, 3.917, 6.445], [2.674, 1.146, 0.683], [2.763, 10.355, 7.867], [2.337, 3.457, 10.683], [0.196, 8.914, 4.246], [1.662, 5.829, 0.513], [6.188, 6.831, 8.541]], "O": [[7.307, 4.088, 5.22], [6.33, 1.118, 9.429], [3.987, 0.723, 4.351], [0.076, 10.859, 3.633], [4.685, 3.033, 10.299], [0.791, 0.206, 1.388], [5.71, 10.273, 2.735], [10.42, 0.938, 10.123], [8.646, 2.463, 6.772], [0.529, 7.186, 7.249], [2.785, 8.422, 7.956], [4.036, 0.977, 7.136], [6.612, 6.746, 2.466], [6.876, 5.881, 9.952], [10.111, 3.163, 1.93], [2.808, 6.993, 2.696], [9.818, 8.825, 8.51], [4.529, 3.881, 3.009], [6.692, 8.045, 7.041], [6.68, 2.496, 0.945], [9.133, 7.776, 6.145], [9.217, 5.35, 8.598], [9.822, 8.062, 2.959], [0.941, 0.109, 8.016], [2.348, 2.466, 2.001], [0.067, 2.585, 8.245], [2.119, 1.735, 9.764], [10.796, 1.089, 6.053], [4.669, 6.04, 7.764], [0.88, 7.544, 9.792], [10.217, 9.342, 0.176], [3.021, 5.963, 5.262], [10.809, 3.726, 5.932], [7.27, 8.06, 4.333], [1.962, 4.585, 3.316], [8.916, 0.215, 1.45], [8.742, 1.943, 4.182], [0.713, 6.741, 4.205], [0.101, 9.595, 6.184], [3.817, 8.982, 3.942], [10.768, 5.83, 1.796], [5.717, 6.294, 4.698], [2.385, 5.806, 8.537], [9.099, 7.213, 10.492], [5.507, 9.839, 5.523], [2.05, 10.828, 5.911], [6.337, 1.839, 5.609], [3.245, 4.794, 0.959], [9.263, 5.598, 3.958], [2.589, 2.563, 5.372], [6.239, 9.308, 0.36], [3.727, 9.202, 1.325], [3.505, 3.987, 7.517], [0.571, 4.355, 10.739], [8.824, 4.733, 0.321], [4.682, 0.652, 0.587], [1.514, 9.251, 2.746], [8.125, 10.128, 5.945]], "Si": [[10.307, 4.433, 0.983], [3.079, 3.863, 2.273], [4.861, 10.274, 4.137], [2.976, 8.593, 2.607], [10.281, 2.443, 6.764], [7.757, 2.527, 5.29], [8.467, 5.748, 9.965], [0.744, 1.323, 9.101], [10.341, 8.41, 7.037], [10.259, 8.198, 9.941], [10.22, 0.062, 0.574], [5.687, 1.827, 10.721], [10.267, 6.545, 3.191], [7.657, 8.605, 5.855], [2.164, 6.079, 3.924], [5.124, 10.077, 1.154], [1.74, 7.295, 8.383], [3.184, 1.12, 5.748]]}}, "structure_relaxed_by_dft": {"cubic_cell_side_angstrom": 10.837, "positions_angstrom": {"B": [[6.463, 6.939, 3.774], [0.743, 10.354, 2.603], [0.779, 10.794, 6.5], [3.574, 5.21, 7.953]], "La": [[5.74, 4.72, 0.955], [4.365, 7.759, 6.159], [7.913, 8.781, 1.766], [4.856, 4.097, 5.349], [9.027, 5.333, 6.062], [0.497, 2.362, 3.625], [6.422, 0.342, 7.364]], "Li": [[3.733, 2.357, 8.611], [10.773, 4.356, 8.979], [8.263, 2.039, 2.018], [9.322, 0.219, 4.81], [1.899, 3.934, 6.373], [2.625, 1.133, 0.699], [2.781, 10.347, 7.913], [2.495, 3.468, 10.553], [0.13, 8.845, 4.229], [1.662, 5.803, 0.498], [6.179, 6.761, 8.461]], "O": [[7.27, 4.124, 5.257], [6.312, 1.154, 9.429], [4.018, 0.722, 4.321], [0.004, 10.766, 3.621], [4.608, 3.041, 10.273], [0.767, 0.221, 1.398], [5.702, 10.205, 2.686], [10.369, 0.956, 10.068], [8.632, 2.477, 6.75], [0.557, 7.142, 7.265], [2.803, 8.412, 7.981], [4.038, 0.94, 7.116], [6.541, 6.76, 2.432], [6.842, 5.843, 9.919], [10.099, 3.111, 1.895], [2.763, 6.946, 2.734], [9.789, 8.793, 8.487], [4.517, 3.894, 3.056], [6.665, 7.999, 7.013], [6.602, 2.534, 0.988], [9.112, 7.742, 6.119], [9.176, 5.362, 8.519], [9.78, 8.015, 2.851], [0.946, 0.097, 7.971], [2.368, 2.434, 2.045], [0.104, 2.58, 8.186], [2.14, 1.682, 9.725], [10.752, 1.065, 6.005], [4.677, 5.955, 7.652], [0.889, 7.528, 9.811], [10.155, 9.335, 0.189], [2.935, 5.954, 5.312], [10.808, 3.706, 5.867], [7.272, 8.032, 4.301], [1.936, 4.546, 3.344], [8.839, 0.257, 1.435], [8.667, 1.971, 4.164], [0.623, 6.676, 4.207], [0.135, 9.526, 6.15], [3.807, 8.951, 3.923], [10.775, 5.77, 1.749], [5.643, 6.324, 4.667], [2.442, 5.811, 8.599], [9.06, 7.177, 10.463], [5.549, 9.784, 5.474], [2.059, 10.778, 5.848], [6.288, 1.872, 5.643], [3.243, 4.792, 1.0], [9.142, 5.552, 3.83], [2.616, 2.555, 5.354], [6.185, 9.246, 0.294], [3.696, 9.128, 1.307], [3.438, 3.941, 7.53], [0.623, 4.29, 10.654], [8.828, 4.678, 0.271], [4.637, 0.645, 0.58], [1.491, 9.2, 2.739], [8.119, 10.093, 5.952]], "Si": [[10.309, 4.371, 0.934], [3.074, 3.848, 2.308], [4.874, 10.223, 4.102], [2.947, 8.54, 2.606], [10.265, 2.431, 6.712], [7.706, 2.553, 5.296], [8.437, 5.719, 9.908], [0.754, 1.315, 9.055], [10.322, 8.362, 7.022], [10.216, 8.176, 9.93], [10.156, 0.102, 0.573], [5.628, 1.856, 10.709], [10.19, 6.492, 3.107], [7.625, 8.576, 5.831], [2.098, 6.044, 3.955], [5.081, 10.018, 1.114], [1.762, 7.277, 8.409], [3.202, 1.104, 5.714]]}}, "run_times": ["melt and quench on the learned potential PET-MAD-S 1.6 (with VASP's single points, to correct its pressure), 6 runs (97 to 104 atoms): 6,857 to 7,786 s each on 4 vCPUs (AMD EPYC).", "r²SCAN+rVV10 relaxation in VASP, 6 runs (97 to 104 atoms): 276 to 689 s each on 16 vCPUs (AMD EPYC, Intel Xeon).", "r²SCAN response to a field in VASP, 4 runs (98 to 104 atoms): 1,065 to 2,296 s each on 16 vCPUs (AMD EPYC, Intel Xeon).", "r²SCAN+rVV10 force constants in VASP, 4 runs (98 to 104 atoms): 518 to 803 s each on 16 vCPUs (AMD EPYC, Intel Xeon).", "r²SCAN+rVV10 elastic constants in VASP, 5 runs (97 to 104 atoms): 1,026 to 1,355 s each on 16 vCPUs (AMD EPYC, Intel Xeon).", "HSE06 levels in VASP, 4 runs (98 to 104 atoms): 147 to 265 s each on 16 vCPUs (AMD EPYC, Intel Xeon).", "r²SCAN optical spectrum in VASP, 4 runs (98 to 104 atoms): 458 to 1,405 s each on 16 vCPUs (AMD EPYC, Intel Xeon).", "r²SCAN response to a field in VASP (again, by damped steps, as the Born charges had missed their sum rule), 2 runs (98 to 104 atoms): 2,049 to 2,329 s each on 16 vCPUs (AMD EPYC).", "r²SCAN+rVV10 elastic constants in VASP, with no result: 1,503 s on 16 vCPUs (AMD EPYC)."]}